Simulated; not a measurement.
{"formula": "YZrRu6B4", "space_group": "Pmmm", "property": "magnetic ground state among collinear orders", "method": {"name": "r²SCAN", "program": "dft", "known_error": "On metals with no moment on V to Ni or in an f shell in our tests, it told rightly whether a magnet has a net moment or is an antiferromagnet in 4 of 7, gave moments to 7 of 18 that have no magnetic order, and made weak magnets' moments several times too large. Its competing phases and elements may have used any of our builds. Put on one zero, their energies agreed within 0.13 meV per atom in nine of ten, but about one magnetic run in fifty ended in another state."}, "notes": ["The moments are spins alone, and a site's is that within a sphere whose radius is about 0.4 of its atom's shortest bond.", "The polarisation is averaged over about 0.1 eV."], "caution": "Some of these results are doubtful; see the notes after them.", "values": {"magnetic_order": "ferromagnetic", "kind_of_order_is_decided_in_this_method": true, "net_moment_μB_per_formula_unit": 0.13, "magnetisation_T": 0.01, "site_moments_μB": {"Zr": 0.14}, "spin_polarisation_at_fermi_level_percent": 3, "list_of_orders": [{"order": "parallel spins", "energy_meV_per_magnetic_atom": -12.3}, {"order": "no moments", "energy_meV_per_magnetic_atom": 0}]}, "structure": {"cell": {"a": 2.998, "b": 5.459, "c": 9.403}, "sites": [["Y", "1a", 0, 0, 0], ["Zr", "1g", 0, 0.5, 0.5], ["Ru", "1d", 0.5, 0, 0.5], ["Ru", "1f", 0.5, 0.5, 0], ["Ru", "4v", 0.5, 0.258, 0.2584], ["B", "2q", 0, 0, 0.3311], ["B", "2r", 0, 0.5, 0.1657]], "relaxed_in": "r²SCAN", "starting_structure": "a calculated one, made by putting other elements into a structure from the Materials Project or the Crystallography Open Database and relaxing it with the learned potential PET-OMat"}, "ground_state": {"method": "r²SCAN", "program": "dft", "energy_above_hull_meV_per_atom": 31}, "notes_on_the_results": {"notes": ["By their coarse meshes of k-points, the list's energies can be several meV off.", "DFT often gives a metal weak moments that the real one lacks, so this one's may not be real.", "This is the lowest state found from nine collinear starts. The list's distances and energies, per Zr, are from rougher runs with fewer k-points, on the structure relaxed from parallel spins. With the two compared states relaxed and with the full k-points, the best other state lies 10.4 meV per Zr higher."]}}